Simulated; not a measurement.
{"formula": "Bi2Te3", "space_group": "R-3m", "property": "relaxed structure and ground state", "method": {"name": "BEEF-vdW", "program": "VASP 6.6.1", "in_general": "The crystal is relaxed with density functional theory in VASP, a plane-wave PAW code, using BEEF-vdW, a nonlocal van der Waals functional that was trained on molecules, solids and surfaces, with spin. DFT starts from a learned potential's guess (PET-MAD or PET-OMat) where that lies near the starting structure, and from the starting structure too where the guess goes far. A few collinear magnetic orders are tried wherever a moment survives, and the relaxation keeps the starting symmetry unless such an order lowers it. All this is at 0 K, for perfectly ordered crystals, without zero-point energy, spin–orbit coupling or a Hubbard U. VASP gives the energies, forces and stresses, and our own optimiser moves the atoms and the cell, with the stress corrected for the finite cutoff.", "caveats": ["Spin–orbit coupling, which is left out, may narrow or close this gap. In our tests on 266 insulators with bismuth, pooled over methods from PBE and r²SCAN to hybrids and G₀W₀, it took 0.45 eV off the gap in the median, and up to 1.7."]}, "structure": {"cell": {"a": 4.481, "c": 33.05}, "sites": [["Bi", "6c", 0, 0, 0.3964], ["Te", "3a", 0, 0, 0], ["Te", "6c", 0, 0, 0.218]], "relaxed_in": "BEEF-vdW", "starting_structure": "a measured one from the Crystallography Open Database", "before_relaxation": {"space_group": "R-3m", "cell": {"a": 4.395, "c": 30.44}, "sites": [["Bi", "6c", 0, 0, 0.4005], ["Te", "3a", 0, 0, 0], ["Te", "6c", 0, 0, 0.2097]]}}, "values": {"volume_Å3_per_atom": 38.32, "density_g_per_cm3": 6.94, "formation_energy_eV_per_atom": -0.234, "band_gap_eV": 0.7, "least_direct_gap_eV": 0.71, "magnetic_order": "none"}, "measured": ["Measured at an unlisted temperature: a = 4.395 Å and c = 30.440 Å (Feutelais et al., Materials Research Bulletin, 1993; COD 9012064). The relaxed volume is 12.9% larger. In the measured cell, the relaxed fractional coordinates put every atom within 0.26 Å of its measured place."], "notes_on_the_results": {"notes": ["Relaxed Bi₂Te₃: space group R-3m, 5 atoms in the primitive cell, 38.32 Å³ per atom, 6.94 g/cm³", "Neighbours: Bi has 6 Te (3 at 3.11 and 3 at 3.32 Å) [BiTe₆ octahedron, angles 85 to 92°]. Te1 has 6 Bi at 3.32 Å. Te2 has 3 Bi at 3.11 Å.", "The strongest bonds, judged by their lengths, form layers, and the shortest contact between those is Te–Te at 4.27 Å.", "DFT ends in this structure both from the starting structure and from a learned potential's guess.", "Formation energy: −0.234 eV per atom, from rhombohedral Bi (space group R-3m) and trigonal Te (space group P3_121).", "Magnetism: no moments survive from a start with parallel spins.", "Band gap (BEEF-vdW): 0.70 eV, indirect, from a point near k = (0, 0.11, 1.21) to Γ. At their nearest, the two edges' k-points lie 0.29 Å⁻¹ apart. The least direct gap is 0.71 eV, at Γ. Spin–orbit coupling, which is left out, may narrow or close this gap. In our tests on 266 insulators with bismuth, pooled over methods from PBE and r²SCAN to hybrids and G₀W₀, it took 0.45 eV off the gap in the median, and up to 1.7. Here k is in the reciprocal axes of the conventional cell."]}, "run_times": {"this_calculation": ["VASP, BEEF-vdW single point, 2 runs (5 atoms, spin-polarised, light settings): 28 s (49 k-points) and 30 s (32 k-points) on 16 vCPUs (AMD EPYC).", "The learned potential PET-OMat, finite-difference Hessian to precondition DFT's relaxation, 6 runs (5 atoms): 7 to 10 s each on 4 vCPUs, summing to 48 s.", "VASP, BEEF-vdW relaxation, 6 runs (5 atoms): from 64 s (32 k-points, 3 steps) to 3.0 min (98 k-points, 5 steps) on 16 vCPUs (AMD EPYC), summing to 14 min.", "VASP, BEEF-vdW single point with band energies (5 atoms, 98 k-points, bands at 126 k-points): 66 s on 16 vCPUs (AMD EPYC).", "Together these used 4.2 vCPU-hours."]}}